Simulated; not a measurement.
{"formula": "AgGaSe2", "space_group": "I-42d", "property": "point defect", "of": {"defect": "interstitial Se"}, "method": {"name": "DD-RSH-CAM supercell at one k-point, with the atoms held where r²SCAN+rVV10 left them after a search in PBEsol, and corrected for its size", "program": "VASP 6.6.1, with our DFT code for the band gap and the permittivities, and pydefect 0.10.1 for the correction"}, "notes": ["Charges from +2 to −2 were calculated, in a supercell of 48 atoms whose images lie 10.9 Å apart. There, at one mean-value k-point, away from Γ, VASP relaxed 16 defect structures with PBEsol, and then, with r²SCAN+rVV10, the best at each charge that the defect held. A relaxation stops, often at its first step in the second functional, once it is predicted to gain under 4 meV more in the first or 8 meV in the second, and that gain is counted. One that runs out of steps may have up to 50 meV left. The size correction (after Kumagai and Oba) uses a static permittivity of 10.4.", "Each charge's spin was chosen at a k-point that splits degenerate levels, and in PBEsol unless another came close there, so a higher one may be the true one. Only its likeliest places were calculated, so a lower one may have been missed. Only the nearest neighbours are listed, so longer bonds may be left out.", "The remaining notes are on the crystal's structure and ground state.", "r²SCAN+rVV10 puts Cu's and Ag's filled d levels too high, so such a compound's gap is typically 0.6 to 1.1 eV too narrow, and can close."], "values": {"host_band_gap_eV": 1.89, "stable_charges": [1, 0], "transition_levels": [{"charges": "+1/0", "above_valence_band_eV": 0.44, "below_conduction_band_eV": 1.45}]}, "structure": {"cell": {"a": 5.989, "c": 10.916}, "sites": [["Ag", "4a", 0, 0, 0], ["Ga", "4b", 0, 0, 0.5], ["Se", "8d", 0.2813, 0.25, 0.125]], "relaxed_in": "r²SCAN+rVV10", "starting_structure": "a calculated one from the Open Quantum Materials Database"}, "ground_state": {"method": "r²SCAN+rVV10", "program": "our DFT code", "energy_above_hull_meV_per_atom": 0, "magnetic_order": "none"}, "notes_on_the_results": {"notes": ["VASP then ran DD-RSH-CAM on five of the defect's structures and on the perfect cell, with the atoms held. Those are the states that were stable in r²SCAN or might become so, and the hybrid hasn't tested any other charge. The valence-band top is the perfect cell's highest level, moved by r²SCAN's step from its k-point to the true top, and the gap of 1.9 eV is DD-RSH-CAM's by our DFT code. DD-RSH-CAM's share of exact exchange falls from 100% at short range to 13% at long range, which is the inverse of the crystal's electronic permittivity, and is half way between at 0.4 Å.", "As the Fermi level rises through the gap, the defect's charge goes from +1 to 0. (+1/0) lies 0.44 eV above the valence-band top and 1.45 eV below the conduction-band bottom. No negative state was found to be stable in the gap.", "Counting from the valence-band top, the study from r²SCAN+rVV10's energies, in HSE06's gap of 1.4 eV, has (+1/0) at 0.32 eV. That puts (+1/0) 1.12 eV below HSE06's conduction-band bottom.", "At a charge of 0, it has 1 Se at 2.32 Å, 1 Ga at 2.35 Å and 1 Ag at 2.70 Å, and one Se atom has moved 1.3 Å away from it. At a charge of +1, with one unpaired electron and 56% of the atoms' spin on two Se, it has 1 Se at 2.29 Å, 1 Ga at 2.43 Å and 1 Ag at 2.66 Å, and one Se atom has moved 1.2 Å away from it.", "The remaining notes are on the crystal's structure and ground state.", "The crystal's relaxation began in space group Cc with 8 atoms in the primitive cell, and ended within 0.03 Å of the higher symmetry of space group I-42d.", "An estimate puts this formula's other structure higher. It rests on a stored DFT result in our DFT code's r²SCAN+rVV10."], "on_the_method": {"known_error": "This sort of defect wasn't checked systematically, but donors' levels deeper than 0.1 eV were 0.4 eV from measured ones on average, and anion vacancies' 0.2 eV."}}, "run_times": {"this_property": ["Our DFT code, r²SCAN DFPT permittivity and Born charges with their ground state (8 atoms, 120 k-points, further k-points of its own for the field's response): 81 s on 16 vCPUs (AMD EPYC).", "Our DFT code, RPA@r²SCAN dielectric matrix at one q-point with its ground state (8 atoms, 4 k-points, 817 empty bands, 150 eV screening cutoff): 30 s on 16 vCPUs (AMD EPYC).", "Our DFT code, DD-RSH-CAM single point (8 atoms, 75 k-points): 95 s on 16 vCPUs (AMD EPYC).", "Our DFT code, DD-RSH-CAM's screened stand-in single point with band energies (8 atoms, 75 k-points, bands at 3 k-points): 2.1 min on 16 vCPUs (AMD EPYC).", "Our DFT code, r²SCAN single point, 2 runs (8 atoms): 10 s (60 k-points) and 26 s (200 k-points) on 4 vCPUs (AMD EPYC).", "Our DFT code, r²SCAN single point with band energies (8 atoms, 120 k-points, bands at 172 k-points): 15 s on 16 vCPUs (AMD EPYC).", "Our DFT code, r²SCAN single point with band energies, 2 runs (8 atoms): 17 s (5×5×5 k-mesh, bands at 4 k-points) and 19 s (120 k-points, bands at 5 k-points) on 4 vCPUs (AMD EPYC).", "Our DFT code, HSE06 single point with band energies (8 atoms, 75 k-points, bands at 3 k-points): 1.8 min on 16 vCPUs (AMD EPYC).", "Our DFT code, r²SCAN DFPT Γ-point phonons, permittivity and Born charges with their ground state (8 atoms, 120 k-points, further k-points of its own for the field's response): 1.8 min on 16 vCPUs (AMD EPYC).", "pydefect, finite-size charge corrections, 19 runs: 2 to 3 s each on 4 vCPUs, summing to 43 s.", "Its runs, timed or not, include those on the perfect crystal, and the semilocal search for the defect's structures."]}}